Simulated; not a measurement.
{"formula": "Ca4BiSe2", "space_group": "Cmcm", "property": "a calculation that gave no result", "of": {"calculation": "magnetocrystalline anisotropy", "settings": {"functional": "r2SCAN", "self-consistent": false}}, "method": {"name": "magnetocrystalline anisotropy, for the crystal as relaxed in r²SCAN+rVV10", "program": "dft"}, "notes": ["The remaining notes are on the crystal's structure and ground state.", "r²SCAN+rVV10 can give a metal moments that are too large, or that the real one lacks, and can choose the wrong order."], "caution": "The crystal's structure or ground state is in some doubt; see the notes after the results.", "structure": {"cell": {"a": 4.323, "b": 13.702, "c": 14.032}, "sites": [["Ca", "4a", 0, 0, 0], ["Ca", "4c", 0, 0.4394, 0.25], ["Ca", "8f", 0, 0.2687, 0.6244], ["Bi", "4c", 0, 0.1092, 0.25], ["Se", "8f", 0, 0.3662, 0.0562]], "relaxed_in": "r²SCAN+rVV10", "starting_structure": "a calculated one from the Alexandria database"}, "ground_state": {"method": "r²SCAN+rVV10", "program": "dft", "energy_above_hull_meV_per_atom": 80, "magnetic_order": "ferromagnetic", "kind_of_order_is_decided_in_this_method": false}, "notes_on_the_results": {"notes": ["The anisotropy is not settled, since the spins' response to spin–orbit coupling could not be solved.", "The remaining notes are on the crystal's structure and ground state.", "The magnetic order is undecided, since a rougher run with opposed spins, which are slight within the atomic spheres, ended near or below parallel spins and wasn't followed up.", "The ground state's bands, in r²SCAN+rVV10, touch or overlap only slightly, and that functional can close a real gap."]}, "run_times": {"this_calculation": ["r²SCAN single point with force-theorem magnetic anisotropy, stopped by an error (14 atoms, 96 k-points, spin-polarised): 2.2 min on 16 vCPUs (Intel Xeon)."]}}